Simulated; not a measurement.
{"formula": "SrYAgTe3", "space_group": "P2_1/m", "property": "effective masses", "method": {"name": "r²SCAN+rVV10 without spin–orbit coupling or phonons, as the bare bands' conductivity masses, averaged over each edge's carriers at 300 K", "program": "The DFT code and BoltzTraP2 26.3.1", "known_error": "In our tests against HSE06 with spin–orbit coupling, r²SCAN's mean masses were 8% off for the electrons of 12 semiconductors and 13% off for the holes of nine, which were mostly too light."}, "notes": ["A carrier's mass is the harmonic mean over directions.", "The distance to the next band is the least at one k-point, among the states within 0.1 eV of the edge.", "Spin–orbit coupling on its heavy atoms can change the masses markedly.", "Coordinates of k are in the reciprocal axes of the conventional cell.", "The remaining notes are on the crystal's structure and ground state.", "r²SCAN+rVV10 puts Cu's and Ag's filled d levels too high, so such a compound's gap is typically 0.6 to 1.1 eV too narrow, and can close.", "With spin–orbit coupling a gap in r²SCAN+rVV10 is usually too narrow, so it needn't be nearer the real one than the gap without."], "values": {"electron_mass_mₑ": 0.42, "electron_masses_by_direction_mₑ": {"along b": 0.28, "at 3° from a": 0.31, "at 3° from the normal to the ab plane": 3.8}, "electron_density_of_states_mass_mₑ": 0.61, "effective_density_of_conduction_states_at_300_K_per_cm3": 1.2e+19, "conduction_bottom_at": "zone-boundary point k = (0, 0, 0.5)", "distance_to_the_next_conduction_band_eV": 0.36, "hole_mass_mₑ": 0.58, "hole_masses_by_direction_mₑ": {"along b": 0.24, "at 16° from the normal to the bc plane": 1.3, "at 16° from c": 4.4}, "hole_density_of_states_mass_mₑ": 0.97, "effective_density_of_valence_states_at_300_K_per_cm3": 2.4e+19, "valence_top_at": "Γ", "distance_to_the_next_valence_band_eV": 0.07}, "structure": {"cell": {"a": 8.886, "b": 4.399, "c": 9.932, "beta": 104.15}, "sites": [["Ag", "2e", 0.0811, 0.25, 0.082], ["Sr", "2e", 0.1962, 0.25, 0.7511], ["Y", "2e", 0.6774, 0.25, 0.6661], ["Te", "2e", 0.0928, 0.25, 0.3694], ["Te", "2e", 0.5669, 0.25, 0.3434], ["Te", "2e", 0.7408, 0.25, 0.9816]], "relaxed_in": "r²SCAN+rVV10", "starting_structure": "a calculated one from the Alexandria database"}, "ground_state": {"method": "r²SCAN+rVV10", "program": "dft", "energy_above_hull_meV_per_atom": 0, "magnetic_order": "none"}, "run_times": {"this_property": ["r²SCAN+rVV10 single point with band energies, 6 runs (12 atoms, 72 k-points): from 13 s (bands at 48 k-points) to 24 s (bands at 320 k-points) on 16 vCPUs (AMD EPYC), summing to 2.1 min.", "BoltzTraP2, band interpolation and Boltzmann transport (12 atoms, 5 bands, 689 irreducible k-points): 28 s on 4 vCPUs (AMD EPYC).", "Together these used 35 vCPU-minutes."]}}